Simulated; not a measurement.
{"material": "amorphous B₀.₆Sc₀.₄O₁.₅ on monolayer WSe₂", "family": "amorphous insulators on monolayer channels", "design": {"channel": "WSe2", "host": "B", "guest": "Sc", "share": 0.4, "nitrogen": 0}, "what": "one cell of amorphous B₀.₆Sc₀.₄O₁.₅", "formula": "Sc19B29O72", "method": "Quenched from the melt with the learned potential PET-MAD, which also gave the vibrations, and relaxed with its cell in r²SCAN (our DFT code). The gap with vibrations is from one snapshot, so its difference from the gap at rest is noisy. A gap is at Γ. It passes over one filled level for every 20 anions, and up to as many empty ones that are spread over fewer than ten atoms. The optical permittivity is from r²SCAN in VASP.", "check_against_measurements": {"summary": "This method failed its check, against 20 barriers for holes by photoemission on MoS₂ and WS₂ of one or more layers. A change of insulator was 1.31 eV off (root mean square), where 0.5 was allowed and predicting no change gives 1.28. The values were 1.0 eV off, and the worst, one each of TiO₂ and ZnO, 2.5 eV. Three changes of channel on silica were 0.95 eV off, against 0.57. Six conduction edges by internal photoemission were from 0.4 eV too low to 1.4 eV too high. These figures are from before hydrogen was tethered to the anions in the melt. The channel's gap, which the barrier for electrons subtracts, is unchecked, as are the density, the permittivity and the bonds.", "properties": {}}, "caveats": ["By our own rule, a cell is partly crystallised if its cations' strongest Bragg peak is over half a perfect crystal's. Glassy ones have 0.15 to 0.4 of it, and some lie between.", "The hybrid's gaps of these glasses can miss those of real films by about 2 eV either way. Silica's is 9.9 eV against a measured 8.9 (Afanas'ev and Stesmans, 2000)."], "quench_ps": 14.7, "partly_crystallised": false, "density_g_cm3": 2.534, "optical_permittivity_zz": 2.872, "gap_ev": {"r2scan": 4.651, "hse06": 5.933, "dielectric_dependent_pbe0": 7.708, "dielectric_dependent_pbe0_with_vibrations": 7.899}, "cations": {"B": {"anions_around": 3.069, "median_bond_angstrom": 1.374}, "Sc": {"anions_around": 5.842, "median_bond_angstrom": 2.12}}, "largest_force_left_ev_angstrom": 0.047, "structure_from_learned_potential": {"lattice_angstrom": [[11.514, 0.0, 0.0], [0.0, 11.514, 0.0], [0.0, 0.0, 11.514]], "sites_fractional": [["O", 0.832, 0.4053, 0.6605], ["B", 0.4787, 0.0865, 0.0273], ["Sc", 0.1329, 0.2557, 0.0163], ["B", 0.5155, 0.7296, 0.6204], ["Sc", 0.2963, 0.0959, 0.8437], ["O", 0.2406, 0.9236, 0.82], ["O", 0.2887, 0.6602, 0.0732], ["O", 0.273, 0.4016, 0.608], ["O", 0.2288, 0.6217, 0.5777], ["B", 0.5196, 0.0659, 0.4632], ["O", 0.7369, 0.4026, 0.4188], ["B", 0.1285, 0.4679, 0.2021], ["O", 0.4335, 0.8042, 0.3327], ["O", 0.0309, 0.2337, 0.1553], ["Sc", 0.126, 0.2261, 0.3021], ["B", 0.5899, 0.5128, 0.0944], ["O", 0.8725, 0.0304, 0.9755], ["B", 0.26, 0.821, 0.8765], ["O", 0.8084, 0.5252, 0.2701], ["Sc", 0.1589, 0.5784, 0.9793], ["O", 0.9123, 0.7543, 0.8042], ["O", 0.1694, 0.742, 0.8728], ["O", 0.6548, 0.2657, 0.5353], ["O", 0.0147, 0.1084, 0.5996], ["O", 0.8398, 0.767, 0.2121], ["O", 0.1472, 0.2299, 0.4855], ["Sc", 0.8832, 0.1773, 0.0857], ["O", 0.6365, 0.5762, 0.3776], ["Sc", 0.8112, 0.2259, 0.4418], ["O", 0.4365, 0.7862, 0.1217], ["O", 0.6122, 0.282, 0.8046], ["O", 0.9672, 0.545, 0.0129], ["B", 0.0294, 0.2061, 0.5012], ["O", 0.0508, 0.5408, 0.8331], ["O", 0.771, 0.0558, 0.3908], ["O", 0.6139, 0.7116, 0.6794], ["O", 0.7694, 0.2957, 0.0349], ["O", 0.1176, 0.9313, 0.603], ["B", 0.3164, 0.6979, 0.5786], ["Sc", 0.3045, 0.2397, 0.5736], ["O", 0.8497, 0.487, 0.8519], ["O", 0.5242, 0.2704, 0.3008], ["Sc", 0.3938, 0.655, 0.2384], ["B", 0.6691, 0.6447, 0.7599], ["B", 0.2927, 0.0903, 0.1253], ["Sc", 0.5289, 0.9088, 0.2112], ["B", 0.961, 0.0685, 0.9049], ["B", 0.8968, 0.053, 0.6054], ["Sc", 0.7993, 0.9014, 0.0854], ["O", 0.2337, 0.1078, 0.0209], ["O", 0.6723, 0.8343, 0.311], ["O", 0.9451, 0.2962, 0.5356], ["O", 0.8817, 0.9421, 0.5772], ["B", 0.6462, 0.3746, 0.4948], ["O", 0.564, 0.4008, 0.0536], ["O", 0.4117, 0.683, 0.6525], ["B", 0.3625, 0.7488, 0.0398], ["B", 0.4261, 0.8001, 0.4472], ["O", 0.8079, 0.1279, 0.6254], ["O", 0.4447, 0.2123, 0.708], ["O", 0.349, 0.3226, 0.4063], ["O", 0.5706, 0.1455, 0.0669], ["B", 0.9397, 0.391, 0.6106], ["B", 0.3154, 0.3796, 0.8601], ["O", 0.4471, 0.0783, 0.915], ["B", 0.5393, 0.5312, 0.4309], ["B", 0.9546, 0.5223, 0.8977], ["O", 0.5545, 0.4445, 0.5138], ["O", 0.52, 0.5667, 0.1679], ["O", 0.7755, 0.2069, 0.2568], ["O", 0.6397, 0.9193, 0.0882], ["Sc", 0.2718, 0.4788, 0.4405], ["O", 0.0335, 0.4565, 0.6195], ["Sc", 0.1708, 0.5095, 0.6997], ["O", 0.9985, 0.1816, 0.932], ["B", 0.7837, 0.7914, 0.3126], ["B", 0.1226, 0.0465, 0.6266], ["O", 0.1518, 0.4046, 0.3005], ["Sc", 0.6913, 0.9166, 0.4647], ["Sc", 0.694, 0.4024, 0.9285], ["O", 0.0121, 0.7313, 0.6352], ["O", 0.8488, 0.7553, 0.9967], ["B", 0.4408, 0.253, 0.3777], ["O", 0.8479, 0.6086, 0.6703], ["B", 0.8064, 0.5051, 0.7287], ["B", 0.7318, 0.5073, 0.3519], ["O", 0.0754, 0.5791, 0.2132], ["B", 0.7977, 0.0894, 0.2804], ["O", 0.4308, 0.5642, 0.4051], ["B", 0.8227, 0.7374, 0.8858], ["O", 0.3612, 0.802, 0.9335], ["O", 0.3208, 0.7886, 0.5015], ["O", 0.5772, 0.0366, 0.5652], ["O", 0.2624, 0.486, 0.8637], ["B", 0.9221, 0.6919, 0.6999], ["O", 0.0685, 0.7337, 0.3596], ["O", 0.853, 0.0287, 0.1983], ["Sc", 0.6379, 0.1644, 0.6708], ["O", 0.4399, 0.1577, 0.4608], ["O", 0.7155, 0.7049, 0.8506], ["O", 0.5457, 0.0036, 0.3696], ["O", 0.2384, 0.6178, 0.3257], ["Sc", 0.6259, 0.2702, 0.1577], ["O", 0.2492, 0.1302, 0.2259], ["O", 0.5269, 0.7959, 0.5193], ["B", 0.4934, 0.289, 0.7864], ["O", 0.8323, 0.7963, 0.4218], ["O", 0.4043, 0.0393, 0.1184], ["B", 0.1247, 0.6493, 0.3034], ["O", 0.2525, 0.279, 0.8749], ["O", 0.696, 0.5508, 0.0485], ["O", 0.1586, 0.4298, 0.092], ["Sc", 0.0751, 0.8577, 0.764], ["O", 0.0093, 0.0022, 0.8217], ["Sc", 0.9969, 0.8233, 0.4879], ["Sc", 0.8451, 0.6131, 0.1245], ["O", 0.9797, 0.1646, 0.3948], ["O", 0.6796, 0.5249, 0.7519], ["O", 0.2149, 0.1075, 0.6696], ["O", 0.4333, 0.3759, 0.8403]]}, "structure_after_r2scan": {"lattice_angstrom": [[11.253, -0.075, 0.042], [-0.075, 11.765, -0.008], [0.042, -0.008, 11.483]], "sites_fractional": [["O", 0.8289, 0.4056, 0.6596], ["B", 0.4809, 0.0807, 0.0212], ["Sc", 0.1354, 0.2609, 0.0134], ["B", 0.5165, 0.7301, 0.6164], ["Sc", 0.2977, 0.0971, 0.8419], ["O", 0.2384, 0.9266, 0.8268], ["O", 0.2916, 0.6614, 0.0763], ["O", 0.2793, 0.4013, 0.6076], ["O", 0.2268, 0.6165, 0.5798], ["B", 0.5149, 0.0667, 0.4649], ["O", 0.7381, 0.3987, 0.4137], ["B", 0.1259, 0.4696, 0.2007], ["O", 0.4231, 0.8056, 0.3343], ["O", 0.0366, 0.2337, 0.1544], ["Sc", 0.1331, 0.2303, 0.3027], ["B", 0.589, 0.5072, 0.0992], ["O", 0.8686, 0.0323, 0.9737], ["B", 0.2579, 0.827, 0.8855], ["O", 0.8122, 0.5257, 0.2687], ["Sc", 0.1615, 0.5813, 0.9788], ["O", 0.9071, 0.7535, 0.8042], ["O", 0.1674, 0.7469, 0.879], ["O", 0.6569, 0.2648, 0.5361], ["O", 0.0145, 0.1049, 0.5938], ["O", 0.8378, 0.7692, 0.2124], ["O", 0.1483, 0.2331, 0.4873], ["Sc", 0.8852, 0.1755, 0.0856], ["O", 0.6438, 0.5751, 0.3869], ["Sc", 0.8091, 0.2248, 0.4348], ["O", 0.4527, 0.7759, 0.1232], ["O", 0.6183, 0.282, 0.8054], ["O", 0.9663, 0.5577, 0.0096], ["B", 0.0281, 0.2063, 0.5009], ["O", 0.0527, 0.5465, 0.8299], ["O", 0.7692, 0.0561, 0.3895], ["O", 0.6202, 0.7049, 0.6653], ["O", 0.774, 0.2966, 0.0343], ["O", 0.118, 0.9324, 0.6035], ["B", 0.3126, 0.6959, 0.5814], ["Sc", 0.3062, 0.2415, 0.5753], ["O", 0.8493, 0.4867, 0.8511], ["O", 0.5282, 0.2667, 0.3016], ["Sc", 0.3974, 0.6534, 0.2431], ["B", 0.666, 0.6402, 0.7529], ["B", 0.2965, 0.0933, 0.1246], ["Sc", 0.5246, 0.9108, 0.2143], ["B", 0.96, 0.0688, 0.902], ["B", 0.895, 0.0497, 0.6049], ["Sc", 0.8, 0.9042, 0.0864], ["O", 0.2396, 0.118, 0.0203], ["O", 0.6684, 0.8379, 0.3118], ["O", 0.9408, 0.2902, 0.5399], ["O", 0.8769, 0.9414, 0.5747], ["B", 0.6476, 0.371, 0.4941], ["O", 0.5635, 0.3978, 0.057], ["O", 0.4112, 0.6844, 0.6537], ["B", 0.3683, 0.749, 0.0449], ["B", 0.4182, 0.8024, 0.4493], ["O", 0.8061, 0.1218, 0.6308], ["O", 0.4459, 0.215, 0.7099], ["O", 0.3476, 0.3212, 0.4021], ["O", 0.5671, 0.151, 0.0578], ["B", 0.9381, 0.3875, 0.6092], ["B", 0.3188, 0.3813, 0.8581], ["O", 0.4505, 0.0668, 0.9084], ["B", 0.5428, 0.5297, 0.4377], ["B", 0.9542, 0.5289, 0.8955], ["O", 0.5546, 0.4392, 0.5144], ["O", 0.5197, 0.5551, 0.1784], ["O", 0.777, 0.1991, 0.2506], ["O", 0.6395, 0.9361, 0.0935], ["Sc", 0.2719, 0.4758, 0.4413], ["O", 0.0358, 0.451, 0.6146], ["Sc", 0.173, 0.5037, 0.7002], ["O", 0.0029, 0.1782, 0.9298], ["B", 0.7809, 0.794, 0.3134], ["B", 0.1229, 0.0458, 0.6242], ["O", 0.1499, 0.4066, 0.2982], ["Sc", 0.6894, 0.9181, 0.467], ["Sc", 0.6951, 0.4012, 0.9295], ["O", 0.0119, 0.736, 0.6351], ["O", 0.8359, 0.7587, 0.9955], ["B", 0.4404, 0.2513, 0.3771], ["O", 0.8522, 0.605, 0.6703], ["B", 0.8051, 0.5041, 0.7268], ["B", 0.736, 0.5054, 0.3531], ["O", 0.0737, 0.5787, 0.2142], ["B", 0.8008, 0.0849, 0.2786], ["O", 0.4334, 0.5667, 0.4137], ["B", 0.8131, 0.7372, 0.8842], ["O", 0.3597, 0.8126, 0.9458], ["O", 0.312, 0.7867, 0.5067], ["O", 0.5734, 0.0392, 0.5665], ["O", 0.2649, 0.485, 0.8648], ["B", 0.9218, 0.6918, 0.7004], ["O", 0.0682, 0.7326, 0.3587], ["O", 0.8629, 0.0257, 0.2002], ["Sc", 0.6387, 0.1634, 0.6734], ["O", 0.4374, 0.1592, 0.4611], ["O", 0.706, 0.7003, 0.8469], ["O", 0.5374, 0.0032, 0.3718], ["O", 0.2382, 0.6147, 0.3296], ["Sc", 0.6263, 0.2672, 0.1548], ["O", 0.2554, 0.1317, 0.2271], ["O", 0.523, 0.8008, 0.5188], ["B", 0.4979, 0.2917, 0.7859], ["O", 0.8293, 0.7976, 0.4228], ["O", 0.4049, 0.0341, 0.1144], ["B", 0.1237, 0.6473, 0.3047], ["O", 0.2537, 0.2821, 0.8686], ["O", 0.6945, 0.549, 0.0498], ["O", 0.1547, 0.4337, 0.0892], ["Sc", 0.0737, 0.8598, 0.7655], ["O", 0.0049, 0.0031, 0.8167], ["Sc", 0.9978, 0.8235, 0.487], ["Sc", 0.8429, 0.6186, 0.1254], ["O", 0.9801, 0.1691, 0.3915], ["O", 0.6759, 0.5234, 0.7484], ["O", 0.2165, 0.1068, 0.668], ["O", 0.4394, 0.3788, 0.8385]]}, "run_times": ["r²SCAN and HSE06 on the channel in our DFT code, 2 runs (3 to 12 atoms): 24 to 45 s each on 16 vCPUs (AMD EPYC, Intel Xeon).", "melt, quench and vibrations of the glass with PET-MAD, 6 runs (120 atoms): 2,357 to 3,299 s each on 4 vCPUs (AMD EPYC).", "r²SCAN relaxation of the glass in our DFT code, 6 runs (120 atoms): 150 to 556 s each on 16 vCPUs (AMD EPYC).", "levels of the glass in our DFT code, once with HSE06 and twice with dielectric-dependent PBE0, 6 runs (120 atoms): 279 to 596 s each on 16 vCPUs (AMD EPYC, Intel Xeon).", "melt and quench of the film with PET-MAD, 16 runs (157 atoms): 1,929 to 2,889 s each on 4 vCPUs (AMD EPYC).", "relaxation of the sheet on the film with PET-MAD and D3, 16 runs (193 atoms): 492 to 846 s each on 4 vCPUs (AMD EPYC).", "r²SCAN+rVV10 relaxation of the stack in our DFT code, 16 runs (193 atoms): 77 to 153 s each on 16 vCPUs (AMD EPYC, Intel Xeon)."]}